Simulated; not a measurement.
{"formula": "HfTiNiRh", "space_group": "F-43m", "property": "plasma frequency and Fermi velocity", "method": {"name": "r²SCAN", "program": "The DFT code and BoltzTraP2 26.3.1", "known_error": "In our tests on 28 metals, its plasma frequencies missed the measured ones by 13% in the median and were mostly too high, most of all in the magnets Fe and FeSn, at 1.7 and 2.6 times the measured."}, "notes": ["BoltzTraP2 interpolated the bands from 120 irreducible k-points. The sums over the Fermi surface are at 300 K, without spin–orbit coupling. The plasma frequency is Drude's, unscreened. All electrons are taken to have one mean free path λ, which isn't calculated. Correlations that make electrons heavier are left out."], "values": {"plasma_frequency_eV": 5.38, "rms_fermi_velocity_1e5_m_per_s": 4.19, "resistivity_times_mean_free_path_1e-16_ohm_m2": 7.26}, "structure": {"cell": {"a": 6.27}, "sites": [["Hf", "4a", 0, 0, 0], ["Ti", "4b", 0.5, 0.5, 0.5], ["Ni", "4c", 0.25, 0.25, 0.25], ["Rh", "4d", 0.75, 0.75, 0.75]], "relaxed_in": "r²SCAN", "starting_structure": "a calculated one from the Alexandria database"}, "ground_state": {"method": "r²SCAN", "program": "dft", "energy_above_hull_meV_per_atom": 118, "magnetic_order": "none"}, "notes_on_the_results": {"notes": ["On their own k-mesh, these sums have 0.97 states per eV and atom at the Fermi level."]}, "run_times": {"this_property": ["r²SCAN single point with band energies, 3 runs (4 atoms, 9×9×9 k-mesh): from 10 s (bands at 56 k-points) to 29 s (bands at 320 k-points) on 4 vCPUs (Intel Xeon), summing to 52 s.", "BoltzTraP2, band interpolation and Boltzmann transport, 2 runs (4 atoms, 4 bands): 5 s (120 irreducible k-points) and 6 s (56 irreducible k-points) on 4 vCPUs (AMD EPYC).", "Together these used 4.2 vCPU-minutes."]}}